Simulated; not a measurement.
{"material": "amorphous Al₀.₈Ca₀.₂O₁.₄ on GaN", "family": "amorphous insulators on GaN and silicon carbide", "design": {"channel": "GaN", "host": "Al", "guest": "Ca", "share": 0.2, "nitrogen": 0}, "what": "one periodic stack of amorphous Al₀.₈Ca₀.₂O₁.₄ and GaN(0001), with two interfaces", "formula": "Al44Ca11Ga120H18N120O86", "method": "Quenched from the melt with the learned potential PET-MAD, and partly relaxed in r²SCAN with the channel's inner planes held. The barriers use this stack's line-up, HSE06 edges for the channel, and dielectric-dependent PBE0 edges for the vibrating glass. The channel is two mirrored halves, whose backs are capped with hydrogen and face each other across a gap.", "check_against_measurements": {"summary": "Barriers for holes were compared with 18 photoemission values from three groups, mostly of simple oxides on GaN. A change of insulator within one group's values was 0.63 eV off, against 1.03 eV for predicting no change, but among the metal oxides alone it was hardly better than predicting no change. Barriers for electrons failed the same check (1.6 eV off, no better than no change), and oxynitrides, the interface's own dipole and the other properties are unchecked.", "properties": {"barrier for holes": {"bar": "missed, with an error in a change of 0.63 eV, where 0.5 was allowed and predicting no change gives 1.03", "least_change_taken_as_resolved": "0.65 eV"}}, "failed": {"barrier for electrons": "an error in a change of 1.63 eV, against a bar of 0.50 and 1.60 for predicting no change"}}, "known_limit": "Against 12 measured cases on GaN and SiC, ten of this method's conduction edges were within about 0.8 eV, as often high as low. MgO's was about 3 eV too low, and that of an oxide of Al and Ti 1.5 eV too high. So a change in the barrier for electrons between insulators was no better than predicting none.", "caveats": ["By our own rule, a cell is partly crystallised if its cations' strongest Bragg peak is over half a perfect crystal's. Glassy ones have 0.15 to 0.4 of it, and some lie between.", "The hybrid's gaps of these glasses can miss those of real films by about 2 eV either way. Silica's is 9.9 eV against a measured 8.9 (Afanas'ev and Stesmans, 2000), and MgO's barriers on GaN are 2.3 eV for holes and 0.1 for electrons, against a measured 1.2 and 2.8 (Supardan and colleagues, 2019)."], "against_photoemission": "This very pair wasn't compared. In the check's Al₂O₃ on GaN, the insulator's conduction edge over the channel's valence edge is 0.13 eV above the median of 3 series of measurements (whose values span 0.8 eV), and the barrier for holes is within 0.1 eV of the median of 2 series of measurements (whose values span 0.8 eV). This design may miss by another amount.", "quench_ps": 13.8, "partly_crystallised": false, "strongest_bragg_peak_of_the_cations": 0.211, "barriers_ev": {"electrons": 3.003, "holes": 0.834}, "r2scan_gap_at_one_k_point_ev": 1.85, "largest_force_left_ev_angstrom": 0.075, "structure_from_learned_potential": {"lattice_angstrom": [[9.567, 5.524, 0.0], [-9.567, 5.524, 0.0], [0.0, 0.0, 48.007]], "sites_fractional": [["Ga", 0.0015, 0.5079, 0.5822], ["Ga", 0.174, 0.84, 0.5848], ["Ga", 0.0071, 0.0083, 0.5827], ["Ga", 0.1628, 0.3387, 0.5827], ["Ga", 0.3374, 0.6746, 0.5847], ["Ga", 0.3331, 0.1772, 0.5851], ["Ga", 0.5037, 0.5108, 0.5841], ["Ga", 0.6724, 0.8405, 0.5823], ["Ga", 0.5006, 0.0044, 0.584], ["Ga", 0.665, 0.3386, 0.5841], ["Ga", 0.8395, 0.6774, 0.5865], ["Ga", 0.8345, 0.1754, 0.5833], ["N", 0.172, 0.6729, 0.5704], ["N", 0.3372, 0.0118, 0.5718], ["N", 0.1696, 0.1751, 0.5702], ["N", 0.3338, 0.5056, 0.5719], ["N", 0.5042, 0.8403, 0.5705], ["N", 0.4998, 0.3416, 0.5714], ["N", 0.6718, 0.672, 0.5706], ["N", 0.8385, 0.0094, 0.571], ["N", 0.6655, 0.1717, 0.5709], ["N", 0.8311, 0.5068, 0.5718], ["N", 0.007, 0.8401, 0.5711], ["N", 0.9987, 0.3392, 0.5693], ["Ga", 0.1679, 0.6677, 0.5301], ["Ga", 0.3336, 0.0016, 0.5307], ["Ga", 0.1674, 0.1675, 0.5298], ["Ga", 0.3336, 0.501, 0.5305], ["Ga", 0.5002, 0.8341, 0.53], ["Ga", 0.4996, 0.3341, 0.5305], ["Ga", 0.6679, 0.6668, 0.5302], ["Ga", 0.8342, 0.0014, 0.53], ["Ga", 0.6663, 0.1671, 0.5302], ["Ga", 0.8326, 0.5012, 0.5306], ["Ga", 0.0008, 0.8334, 0.5305], ["Ga", 0.9997, 0.3338, 0.5294], ["N", 0.0, 0.5, 0.517], ["N", 0.1667, 0.8333, 0.517], ["N", 0.0, 0.0, 0.517], ["N", 0.1667, 0.3333, 0.517], ["N", 0.3333, 0.6667, 0.517], ["N", 0.3333, 0.1667, 0.517], ["N", 0.5, 0.5, 0.517], ["N", 0.6667, 0.8333, 0.517], ["N", 0.5, 0.0, 0.517], ["N", 0.6667, 0.3333, 0.517], ["N", 0.8333, 0.6667, 0.517], ["N", 0.8333, 0.1667, 0.517], ["Ga", 0.0, 0.5, 0.4763], ["Ga", 0.1667, 0.8333, 0.4763], ["Ga", 0.0, 0.0, 0.4763], ["Ga", 0.1667, 0.3333, 0.4763], ["Ga", 0.3333, 0.6667, 0.4763], ["Ga", 0.3333, 0.1667, 0.4763], ["Ga", 0.5, 0.5, 0.4763], ["Ga", 0.6667, 0.8333, 0.4763], ["Ga", 0.5, 0.0, 0.4763], ["Ga", 0.6667, 0.3333, 0.4763], ["Ga", 0.8333, 0.6667, 0.4763], ["Ga", 0.8333, 0.1667, 0.4763], ["N", 0.1667, 0.6667, 0.4629], ["N", 0.3333, 1.0, 0.4629], ["N", 0.1667, 0.1667, 0.4629], ["N", 0.3333, 0.5, 0.4629], ["N", 0.5, 0.8333, 0.4629], ["N", 0.5, 0.3333, 0.4629], ["N", 0.6667, 0.6667, 0.4629], ["N", 0.8333, 1.0, 0.4629], ["N", 0.6667, 0.1667, 0.4629], ["N", 0.8333, 0.5, 0.4629], ["N", 0.0, 0.8333, 0.4629], ["N", 1.0, 0.3333, 0.4629], ["Ga", 0.1667, 0.6667, 0.4222], ["Ga", 0.3333, 1.0, 0.4222], ["Ga", 0.1667, 0.1667, 0.4222], ["Ga", 0.3333, 0.5, 0.4222], ["Ga", 0.5, 0.8333, 0.4222], ["Ga", 0.5, 0.3333, 0.4222], ["Ga", 0.6667, 0.6667, 0.4222], ["Ga", 0.8333, 1.0, 0.4222], ["Ga", 0.6667, 0.1667, 0.4222], ["Ga", 0.8333, 0.5, 0.4222], ["Ga", 0.0, 0.8333, 0.4222], ["Ga", 1.0, 0.3333, 0.4222], ["N", 0.0, 0.5, 0.4088], ["N", 0.1667, 0.8333, 0.4088], ["N", 0.0, 0.0, 0.4088], ["N", 0.1667, 0.3333, 0.4088], ["N", 0.3333, 0.6667, 0.4088], ["N", 0.3333, 0.1667, 0.4088], ["N", 0.5, 0.5, 0.4088], ["N", 0.6667, 0.8333, 0.4088], ["N", 0.5, 0.0, 0.4088], ["N", 0.6667, 0.3333, 0.4088], ["N", 0.8333, 0.6667, 0.4088], ["N", 0.8333, 0.1667, 0.4088], ["Ga", 0.0, 0.5, 0.3681], ["Ga", 0.1667, 0.8333, 0.3681], ["Ga", 0.0, 0.0, 0.3681], ["Ga", 0.1667, 0.3333, 0.3681], ["Ga", 0.3333, 0.6667, 0.3681], ["Ga", 0.3333, 0.1667, 0.3681], ["Ga", 0.5, 0.5, 0.3681], ["Ga", 0.6667, 0.8333, 0.3681], ["Ga", 0.5, 0.0, 0.3681], ["Ga", 0.6667, 0.3333, 0.3681], ["Ga", 0.8333, 0.6667, 0.3681], ["Ga", 0.8333, 0.1667, 0.3681], ["N", 0.1667, 0.6667, 0.3547], ["N", 0.3333, 1.0, 0.3547], ["N", 0.1667, 0.1667, 0.3547], ["N", 0.3333, 0.5, 0.3547], ["N", 0.5, 0.8333, 0.3547], ["N", 0.5, 0.3333, 0.3547], ["N", 0.6667, 0.6667, 0.3547], ["N", 0.8333, 1.0, 0.3547], ["N", 0.6667, 0.1667, 0.3547], ["N", 0.8333, 0.5, 0.3547], ["N", 0.0, 0.8333, 0.3547], ["N", 1.0, 0.3333, 0.3547], ["H", 0.3333, 1.0, 0.3335], ["H", 0.1667, 0.1667, 0.3335], ["H", 0.3333, 0.5, 0.3335], ["H", 0.5, 0.8333, 0.3335], ["H", 0.6667, 0.6667, 0.3335], ["H", 0.6667, 0.1667, 0.3335], ["H", 0.8333, 0.5, 0.3335], ["H", 0.0, 0.8333, 0.3335], ["H", 1.0, 0.3333, 0.3335], ["Ga", 0.9957, 0.4894, 0.9976], ["Ga", 0.1687, 0.8278, 0.9981], ["Ga", 0.0064, 0.9953, 0.0033], ["Ga", 0.1702, 0.3344, 0.002], ["Ga", 0.3458, 0.6667, 0.0011], ["Ga", 0.3349, 0.1603, 0.0036], ["Ga", 0.5013, 0.4933, 0.001], ["Ga", 0.6747, 0.8318, 0.0019], ["Ga", 0.5031, 0.9957, 0.999], ["Ga", 0.6696, 0.3301, 0.9995], ["Ga", 0.8365, 0.6589, 0.9977], ["Ga", 0.8382, 0.1614, 0.9996], ["N", 0.1687, 0.659, 0.0098], ["N", 0.3339, 0.9911, 0.0136], ["N", 0.1698, 0.1673, 0.0143], ["N", 0.3377, 0.4982, 0.0147], ["N", 0.5075, 0.8323, 0.0146], ["N", 0.5028, 0.3283, 0.0145], ["N", 0.6702, 0.6614, 0.0123], ["N", 0.8397, 0.9984, 0.0144], ["N", 0.6715, 0.1633, 0.0121], ["N", 0.8365, 0.4942, 0.0132], ["N", 0.0029, 0.8253, 0.0134], ["N", 0.0001, 0.3298, 0.0134], ["Ga", 0.1663, 0.6654, 0.053], ["Ga", 0.3334, 0.9977, 0.0542], ["Ga", 0.1671, 0.1673, 0.055], ["Ga", 0.3343, 0.5001, 0.0548], ["Ga", 0.5011, 0.8338, 0.0546], ["Ga", 0.5011, 0.3332, 0.0547], ["Ga", 0.6676, 0.6658, 0.0537], ["Ga", 0.8339, 0.0004, 0.0548], ["Ga", 0.6672, 0.1664, 0.0534], ["Ga", 0.8338, 0.4993, 0.0536], ["Ga", 0.0002, 0.8309, 0.054], ["Ga", 0.9993, 0.3332, 0.054], ["N", 0.0, 0.5, 0.0674], ["N", 0.1667, 0.8333, 0.0674], ["N", 0.0, 0.0, 0.0674], ["N", 0.1667, 0.3333, 0.0674], ["N", 0.3333, 0.6667, 0.0674], ["N", 0.3333, 0.1667, 0.0674], ["N", 0.5, 0.5, 0.0674], ["N", 0.6667, 0.8333, 0.0674], ["N", 0.5, 0.0, 0.0674], ["N", 0.6667, 0.3333, 0.0674], ["N", 0.8333, 0.6667, 0.0674], ["N", 0.8333, 0.1667, 0.0674], ["Ga", 0.0, 0.5, 0.1082], ["Ga", 0.1667, 0.8333, 0.1082], ["Ga", 0.0, 0.0, 0.1082], ["Ga", 0.1667, 0.3333, 0.1082], ["Ga", 0.3333, 0.6667, 0.1082], ["Ga", 0.3333, 0.1667, 0.1082], ["Ga", 0.5, 0.5, 0.1082], ["Ga", 0.6667, 0.8333, 0.1082], ["Ga", 0.5, 0.0, 0.1082], ["Ga", 0.6667, 0.3333, 0.1082], ["Ga", 0.8333, 0.6667, 0.1082], ["Ga", 0.8333, 0.1667, 0.1082], ["N", 0.1667, 0.6667, 0.1215], ["N", 0.3333, 1.0, 0.1215], ["N", 0.1667, 0.1667, 0.1215], ["N", 0.3333, 0.5, 0.1215], ["N", 0.5, 0.8333, 0.1215], ["N", 0.5, 0.3333, 0.1215], ["N", 0.6667, 0.6667, 0.1215], ["N", 0.8333, 1.0, 0.1215], ["N", 0.6667, 0.1667, 0.1215], ["N", 0.8333, 0.5, 0.1215], ["N", 0.0, 0.8333, 0.1215], ["N", 1.0, 0.3333, 0.1215], ["Ga", 0.1667, 0.6667, 0.1623], ["Ga", 0.3333, 1.0, 0.1623], ["Ga", 0.1667, 0.1667, 0.1623], ["Ga", 0.3333, 0.5, 0.1623], ["Ga", 0.5, 0.8333, 0.1623], ["Ga", 0.5, 0.3333, 0.1623], ["Ga", 0.6667, 0.6667, 0.1623], ["Ga", 0.8333, 1.0, 0.1623], ["Ga", 0.6667, 0.1667, 0.1623], ["Ga", 0.8333, 0.5, 0.1623], ["Ga", 0.0, 0.8333, 0.1623], ["Ga", 1.0, 0.3333, 0.1623], ["N", 0.0, 0.5, 0.1756], ["N", 0.1667, 0.8333, 0.1756], ["N", 0.0, 0.0, 0.1756], ["N", 0.1667, 0.3333, 0.1756], ["N", 0.3333, 0.6667, 0.1756], ["N", 0.3333, 0.1667, 0.1756], ["N", 0.5, 0.5, 0.1756], ["N", 0.6667, 0.8333, 0.1756], ["N", 0.5, 0.0, 0.1756], ["N", 0.6667, 0.3333, 0.1756], ["N", 0.8333, 0.6667, 0.1756], ["N", 0.8333, 0.1667, 0.1756], ["Ga", 0.0, 0.5, 0.2164], ["Ga", 0.1667, 0.8333, 0.2164], ["Ga", 0.0, 0.0, 0.2164], ["Ga", 0.1667, 0.3333, 0.2164], ["Ga", 0.3333, 0.6667, 0.2164], ["Ga", 0.3333, 0.1667, 0.2164], ["Ga", 0.5, 0.5, 0.2164], ["Ga", 0.6667, 0.8333, 0.2164], ["Ga", 0.5, 0.0, 0.2164], ["Ga", 0.6667, 0.3333, 0.2164], ["Ga", 0.8333, 0.6667, 0.2164], ["Ga", 0.8333, 0.1667, 0.2164], ["N", 0.1667, 0.6667, 0.2297], ["N", 0.3333, 1.0, 0.2297], ["N", 0.1667, 0.1667, 0.2297], ["N", 0.3333, 0.5, 0.2297], ["N", 0.5, 0.8333, 0.2297], ["N", 0.5, 0.3333, 0.2297], ["N", 0.6667, 0.6667, 0.2297], ["N", 0.8333, 1.0, 0.2297], ["N", 0.6667, 0.1667, 0.2297], ["N", 0.8333, 0.5, 0.2297], ["N", 0.0, 0.8333, 0.2297], ["N", 1.0, 0.3333, 0.2297], ["H", 0.3333, 1.0, 0.251], ["H", 0.1667, 0.1667, 0.251], ["H", 0.3333, 0.5, 0.251], ["H", 0.5, 0.8333, 0.251], ["H", 0.6667, 0.6667, 0.251], ["H", 0.6667, 0.1667, 0.251], ["H", 0.8333, 0.5, 0.251], ["H", 0.0, 0.8333, 0.251], ["H", 1.0, 0.3333, 0.251], ["Al", 0.012, 0.1092, 0.7993], ["O", 0.8868, 0.9364, 0.8129], ["O", 0.1749, 0.0765, 0.9167], ["O", 0.8244, 0.9739, 0.727], ["Ca", 0.9387, 0.357, 0.7664], ["Al", 0.3601, 0.8441, 0.6391], ["O", 0.8905, 0.1585, 0.9611], ["O", 0.3398, 0.2005, 0.8261], ["Al", 0.3106, 0.9025, 0.8776], ["O", 0.6473, 0.3389, 0.9618], ["Al", 0.1801, 0.0083, 0.7531], ["O", 0.7407, 0.4307, 0.9097], ["Al", 0.8491, 0.5134, 0.9394], ["O", 0.3839, 0.4697, 0.8271], ["O", 0.1489, 0.2246, 0.673], ["O", 0.9579, 0.4447, 0.9567], ["O", 0.9936, 0.4816, 0.8133], ["O", 0.0247, 0.7461, 0.691], ["O", 0.0176, 0.0211, 0.6218], ["O", 0.3389, 0.4409, 0.9155], ["Al", 0.9889, 0.3532, 0.635], ["Al", 0.1949, 0.4382, 0.8909], ["Al", 0.7155, 0.503, 0.8766], ["Al", 0.8713, 0.9934, 0.9491], ["Ca", 0.5659, 0.556, 0.7915], ["O", 0.5479, 0.7628, 0.6699], ["O", 0.5125, 0.5233, 0.6239], ["O", 0.5805, 0.3608, 0.7802], ["O", 0.4545, 0.4447, 0.9634], ["O", 0.0846, 0.4394, 0.8639], ["O", 0.9998, 0.6381, 0.9159], ["O", 0.5037, 0.9652, 0.9624], ["O", 0.303, 0.8367, 0.9111], ["O", 0.5511, 0.5064, 0.8769], ["O", 0.6143, 0.3027, 0.6225], ["Al", 0.4402, 0.0549, 0.7299], ["O", 0.1406, 0.7938, 0.8653], ["O", 0.6448, 0.1164, 0.8991], ["Al", 0.3761, 0.7268, 0.8975], ["O", 0.2291, 0.5898, 0.9207], ["Al", 0.9286, 0.4019, 0.846], ["O", 0.0144, 0.835, 0.7504], ["O", 0.3881, 0.7079, 0.6227], ["O", 0.8735, 0.5181, 0.8614], ["O", 0.4397, 0.4239, 0.7442], ["O", 0.678, 0.1675, 0.671], ["Al", 0.3371, 0.5015, 0.9483], ["O", 0.9861, 0.2697, 0.7203], ["O", 0.3574, 0.5958, 0.8733], ["Ca", 0.3323, 0.265, 0.7036], ["O", 0.1042, 0.024, 0.7865], ["Al", 0.6142, 0.958, 0.8863], ["O", 0.6002, 0.3144, 0.8657], ["O", 0.5298, 0.2391, 0.7242], ["O", 0.0597, 0.2815, 0.9115], ["O", 0.5097, 0.0035, 0.6238], ["O", 0.6536, 0.9572, 0.8089], ["Al", 0.406, 0.3602, 0.8948], ["O", 0.889, 0.9857, 0.9137], ["O", 0.4278, 0.6732, 0.7515], ["Ca", 0.7124, 0.9882, 0.6879], ["O", 0.8605, 0.9202, 0.6689], ["Al", 0.7223, 0.8796, 0.8295], ["O", 0.5271, 0.1259, 0.8184], ["O", 0.0169, 0.0133, 0.8681], ["O", 0.1689, 0.8405, 0.9582], ["Ca", 0.0361, 0.6773, 0.6488], ["O", 0.7265, 0.9123, 0.8668], ["Al", 0.0787, 0.13, 0.8972], ["Al", 0.0143, 0.3202, 0.9448], ["Al", 0.0455, 0.6429, 0.797], ["O", 0.3536, 0.0657, 0.8686], ["Al", 0.2609, 0.6636, 0.7602], ["O", 0.2709, 0.4583, 0.7077], ["O", 0.1731, 0.385, 0.9644], ["O", 0.822, 0.2098, 0.6214], ["Al", 0.9421, 0.8418, 0.7879], ["Ca", 0.4047, 0.7221, 0.7039], ["O", 0.3198, 0.2243, 0.6235], ["Al", 0.5211, 0.1825, 0.7841], ["Al", 0.4657, 0.1856, 0.845], ["O", 0.1903, 0.4744, 0.7653], ["O", 0.0249, 0.4024, 0.669], ["O", 0.6762, 0.1693, 0.7763], ["O", 0.0118, 0.7679, 0.8104], ["Ca", 0.1436, 0.9655, 0.8363], ["O", 0.7817, 0.6995, 0.7745], ["O", 0.2146, 0.8335, 0.6213], ["Ca", 0.6606, 0.954, 0.7595], ["Al", 0.9739, 0.1269, 0.738], ["Al", 0.5342, 0.6942, 0.6377], ["O", 0.4106, 0.6722, 0.9638], ["O", 0.7041, 0.869, 0.963], ["Al", 0.6526, 0.168, 0.6364], ["Al", 0.2645, 0.2952, 0.8362], ["Al", 0.5798, 0.3918, 0.7444], ["O", 0.1282, 0.1144, 0.733], ["O", 0.2933, 0.8062, 0.673], ["Al", 0.54, 0.8422, 0.9499], ["O", 0.0173, 0.9909, 0.9646], ["O", 0.0015, 0.5016, 0.6197], ["Al", 0.1656, 0.7154, 0.9311], ["Al", 0.1755, 0.0087, 0.9482], ["O", 0.8377, 0.7109, 0.8814], ["O", 0.8438, 0.6354, 0.961], ["Al", 0.1937, 0.8097, 0.703], ["O", 0.2647, 0.9849, 0.7163], ["Ca", 0.208, 0.5181, 0.8188], ["O", 0.4467, 0.8656, 0.8695], ["O", 0.3303, 0.1483, 0.9648], ["Al", 0.8603, 0.8674, 0.6361], ["O", 0.4725, 0.2734, 0.9153], ["O", 0.112, 0.2544, 0.8193], ["O", 0.2464, 0.2899, 0.8741], ["O", 0.6209, 0.6983, 0.8307], ["O", 0.9628, 0.5728, 0.7647], ["Al", 0.859, 0.8845, 0.8829], ["Al", 0.687, 0.1273, 0.8127], ["O", 0.1131, 0.3085, 0.6204], ["Al", 0.4919, 0.3568, 0.6376], ["O", 0.2278, 0.7081, 0.7928], ["Al", 0.3251, 0.4875, 0.7429], ["Al", 0.1041, 0.3436, 0.6925], ["O", 0.2257, 0.7186, 0.7289], ["Al", 0.9832, 0.6757, 0.88], ["Ca", 0.9702, 0.9068, 0.7048], ["O", 0.8074, 0.2315, 0.8369], ["O", 0.7395, 0.5159, 0.7291], ["Ca", 0.697, 0.3547, 0.6917], ["Al", 0.8723, 0.6473, 0.7501], ["Al", 0.489, 0.5875, 0.8533], ["Al", 0.1477, 0.1852, 0.6379], ["O", 0.5457, 0.8208, 0.9138], ["O", 0.5112, 0.3567, 0.6724], ["O", 0.5287, 0.9645, 0.7234], ["O", 0.3684, 0.065, 0.7641], ["O", 0.9316, 0.1459, 0.7725], ["O", 0.8745, 0.7215, 0.624], ["Al", 0.4798, 0.3033, 0.9515], ["O", 0.6922, 0.8241, 0.6202], ["Al", 0.6134, 0.2528, 0.8998]]}, "structure_after_r2scan": {"lattice_angstrom": [[9.567, 5.524, 0.0], [-9.567, 5.524, 0.0], [0.0, 0.0, 48.007]], "sites_fractional": [["Ga", 0.9987, 0.5063, 0.5824], ["Ga", 0.171, 0.8383, 0.5851], ["Ga", 0.0035, 0.0064, 0.5831], ["Ga", 0.1596, 0.3371, 0.583], ["Ga", 0.3338, 0.6729, 0.5848], ["Ga", 0.3296, 0.1757, 0.5852], ["Ga", 0.5009, 0.5094, 0.5845], ["Ga", 0.6685, 0.8386, 0.5828], ["Ga", 0.4973, 0.0026, 0.5845], ["Ga", 0.6615, 0.3369, 0.5846], ["Ga", 0.8365, 0.6763, 0.5867], ["Ga", 0.8309, 0.1738, 0.5837], ["N", 0.1691, 0.6715, 0.5704], ["N", 0.3345, 0.0105, 0.5719], ["N", 0.1662, 0.1734, 0.5702], ["N", 0.3311, 0.5041, 0.572], ["N", 0.5011, 0.8391, 0.5706], ["N", 0.4968, 0.3403, 0.5715], ["N", 0.6687, 0.6707, 0.5707], ["N", 0.835, 0.0076, 0.5712], ["N", 0.6621, 0.1702, 0.571], ["N", 0.828, 0.5053, 0.572], ["N", 0.0044, 0.8389, 0.5712], ["N", 0.9955, 0.3374, 0.5694], ["Ga", 0.1676, 0.6675, 0.5302], ["Ga", 0.3333, 0.0015, 0.5309], ["Ga", 0.167, 0.1674, 0.53], ["Ga", 0.3333, 0.5008, 0.5307], ["Ga", 0.5, 0.8341, 0.5302], ["Ga", 0.4994, 0.3341, 0.5307], ["Ga", 0.6676, 0.6666, 0.5304], ["Ga", 0.8338, 0.0013, 0.5303], ["Ga", 0.6658, 0.1669, 0.5304], ["Ga", 0.8321, 0.5011, 0.5309], ["Ga", 0.0006, 0.8333, 0.5307], ["Ga", 0.9993, 0.3336, 0.5296], ["N", 0.0, 0.5, 0.517], ["N", 0.1667, 0.8333, 0.517], ["N", 0.0, 0.0, 0.517], ["N", 0.1667, 0.3333, 0.517], ["N", 0.3333, 0.6667, 0.517], ["N", 0.3333, 0.1667, 0.517], ["N", 0.5, 0.5, 0.517], ["N", 0.6667, 0.8333, 0.517], ["N", 0.5, 0.0, 0.517], ["N", 0.6667, 0.3333, 0.517], ["N", 0.8333, 0.6667, 0.517], ["N", 0.8333, 0.1667, 0.517], ["Ga", 0.0, 0.5, 0.4763], ["Ga", 0.1667, 0.8333, 0.4763], ["Ga", 0.0, 0.0, 0.4763], ["Ga", 0.1667, 0.3333, 0.4763], ["Ga", 0.3333, 0.6667, 0.4763], ["Ga", 0.3333, 0.1667, 0.4763], ["Ga", 0.5, 0.5, 0.4763], ["Ga", 0.6667, 0.8333, 0.4763], ["Ga", 0.5, 0.0, 0.4763], ["Ga", 0.6667, 0.3333, 0.4763], ["Ga", 0.8333, 0.6667, 0.4763], ["Ga", 0.8333, 0.1667, 0.4763], ["N", 0.1667, 0.6667, 0.4629], ["N", 0.3333, 1.0, 0.4629], ["N", 0.1667, 0.1667, 0.4629], ["N", 0.3333, 0.5, 0.4629], ["N", 0.5, 0.8333, 0.4629], ["N", 0.5, 0.3333, 0.4629], ["N", 0.6667, 0.6667, 0.4629], ["N", 0.8333, 1.0, 0.4629], ["N", 0.6667, 0.1667, 0.4629], ["N", 0.8333, 0.5, 0.4629], ["N", 0.0, 0.8333, 0.4629], ["N", 1.0, 0.3333, 0.4629], ["Ga", 0.1667, 0.6667, 0.4222], ["Ga", 0.3333, 1.0, 0.4222], ["Ga", 0.1667, 0.1667, 0.4222], ["Ga", 0.3333, 0.5, 0.4222], ["Ga", 0.5, 0.8333, 0.4222], ["Ga", 0.5, 0.3333, 0.4222], ["Ga", 0.6667, 0.6667, 0.4222], ["Ga", 0.8333, 1.0, 0.4222], ["Ga", 0.6667, 0.1667, 0.4222], ["Ga", 0.8333, 0.5, 0.4222], ["Ga", 0.0, 0.8333, 0.4222], ["Ga", 1.0, 0.3333, 0.4222], ["N", 0.0, 0.5, 0.4088], ["N", 0.1667, 0.8333, 0.4088], ["N", 0.0, 0.0, 0.4088], ["N", 0.1667, 0.3333, 0.4088], ["N", 0.3333, 0.6667, 0.4088], ["N", 0.3333, 0.1667, 0.4088], ["N", 0.5, 0.5, 0.4088], ["N", 0.6667, 0.8333, 0.4088], ["N", 0.5, 0.0, 0.4088], ["N", 0.6667, 0.3333, 0.4088], ["N", 0.8333, 0.6667, 0.4088], ["N", 0.8333, 0.1667, 0.4088], ["Ga", 0.0, 0.5, 0.3681], ["Ga", 0.1667, 0.8333, 0.3681], ["Ga", 0.0, 0.0, 0.3681], ["Ga", 0.1667, 0.3333, 0.3681], ["Ga", 0.3333, 0.6667, 0.3681], ["Ga", 0.3333, 0.1667, 0.3681], ["Ga", 0.5, 0.5, 0.3681], ["Ga", 0.6667, 0.8333, 0.3681], ["Ga", 0.5, 0.0, 0.3681], ["Ga", 0.6667, 0.3333, 0.3681], ["Ga", 0.8333, 0.6667, 0.3681], ["Ga", 0.8333, 0.1667, 0.3681], ["N", 0.1667, 0.6667, 0.3547], ["N", 0.3333, 1.0, 0.3547], ["N", 0.1667, 0.1667, 0.3547], ["N", 0.3333, 0.5, 0.3547], ["N", 0.5, 0.8333, 0.3547], ["N", 0.5, 0.3333, 0.3547], ["N", 0.6667, 0.6667, 0.3547], ["N", 0.8333, 1.0, 0.3547], ["N", 0.6667, 0.1667, 0.3547], ["N", 0.8333, 0.5, 0.3547], ["N", 0.0, 0.8333, 0.3547], ["N", 1.0, 0.3333, 0.3547], ["H", 0.3333, 1.0, 0.3335], ["H", 0.1667, 0.1667, 0.3335], ["H", 0.3333, 0.5, 0.3335], ["H", 0.5, 0.8333, 0.3335], ["H", 0.6667, 0.6667, 0.3335], ["H", 0.6667, 0.1667, 0.3335], ["H", 0.8333, 0.5, 0.3335], ["H", 0.0, 0.8333, 0.3335], ["H", 1.0, 0.3333, 0.3335], ["Ga", 0.9927, 0.4879, 0.9973], ["Ga", 0.167, 0.8274, 0.9978], ["Ga", 0.0038, 0.994, 0.0031], ["Ga", 0.1681, 0.3338, 0.0018], ["Ga", 0.3438, 0.6654, 0.001], ["Ga", 0.3327, 0.1595, 0.0034], ["Ga", 0.4985, 0.492, 0.0006], ["Ga", 0.6721, 0.8307, 0.0017], ["Ga", 0.5011, 0.9947, 0.999], ["Ga", 0.6663, 0.3286, 0.9994], ["Ga", 0.8343, 0.6576, 0.9975], ["Ga", 0.8366, 0.1604, 0.9996], ["N", 0.1668, 0.6583, 0.0097], ["N", 0.3323, 0.9905, 0.0136], ["N", 0.1676, 0.1663, 0.0143], ["N", 0.3357, 0.4972, 0.0147], ["N", 0.5056, 0.8311, 0.0147], ["N", 0.5002, 0.3276, 0.0146], ["N", 0.6681, 0.6603, 0.0122], ["N", 0.8377, 0.9971, 0.0145], ["N", 0.6699, 0.1623, 0.0121], ["N", 0.8342, 0.4929, 0.0132], ["N", 0.0012, 0.8244, 0.0133], ["N", 0.9983, 0.3292, 0.0135], ["Ga", 0.1659, 0.6652, 0.0527], ["Ga", 0.3332, 0.9976, 0.054], ["Ga", 0.1668, 0.1673, 0.0548], ["Ga", 0.3341, 0.5, 0.0547], ["Ga", 0.5009, 0.8337, 0.0545], ["Ga", 0.5008, 0.3332, 0.0546], ["Ga", 0.6674, 0.6656, 0.0535], ["Ga", 0.8337, 0.0003, 0.0547], ["Ga", 0.6671, 0.1663, 0.0532], ["Ga", 0.8336, 0.4991, 0.0534], ["Ga", 0.9999, 0.8308, 0.0538], ["Ga", 0.9991, 0.3333, 0.0539], ["N", 0.0, 0.5, 0.0674], ["N", 0.1667, 0.8333, 0.0674], ["N", 0.0, 0.0, 0.0674], ["N", 0.1667, 0.3333, 0.0674], ["N", 0.3333, 0.6667, 0.0674], ["N", 0.3333, 0.1667, 0.0674], ["N", 0.5, 0.5, 0.0674], ["N", 0.6667, 0.8333, 0.0674], ["N", 0.5, 0.0, 0.0674], ["N", 0.6667, 0.3333, 0.0674], ["N", 0.8333, 0.6667, 0.0674], ["N", 0.8333, 0.1667, 0.0674], ["Ga", 0.0, 0.5, 0.1082], ["Ga", 0.1667, 0.8333, 0.1082], ["Ga", 0.0, 0.0, 0.1082], ["Ga", 0.1667, 0.3333, 0.1082], ["Ga", 0.3333, 0.6667, 0.1082], ["Ga", 0.3333, 0.1667, 0.1082], ["Ga", 0.5, 0.5, 0.1082], ["Ga", 0.6667, 0.8333, 0.1082], ["Ga", 0.5, 0.0, 0.1082], ["Ga", 0.6667, 0.3333, 0.1082], ["Ga", 0.8333, 0.6667, 0.1082], ["Ga", 0.8333, 0.1667, 0.1082], ["N", 0.1667, 0.6667, 0.1215], ["N", 0.3333, 1.0, 0.1215], ["N", 0.1667, 0.1667, 0.1215], ["N", 0.3333, 0.5, 0.1215], ["N", 0.5, 0.8333, 0.1215], ["N", 0.5, 0.3333, 0.1215], ["N", 0.6667, 0.6667, 0.1215], ["N", 0.8333, 1.0, 0.1215], ["N", 0.6667, 0.1667, 0.1215], ["N", 0.8333, 0.5, 0.1215], ["N", 0.0, 0.8333, 0.1215], ["N", 1.0, 0.3333, 0.1215], ["Ga", 0.1667, 0.6667, 0.1623], ["Ga", 0.3333, 1.0, 0.1623], ["Ga", 0.1667, 0.1667, 0.1623], ["Ga", 0.3333, 0.5, 0.1623], ["Ga", 0.5, 0.8333, 0.1623], ["Ga", 0.5, 0.3333, 0.1623], ["Ga", 0.6667, 0.6667, 0.1623], ["Ga", 0.8333, 1.0, 0.1623], ["Ga", 0.6667, 0.1667, 0.1623], ["Ga", 0.8333, 0.5, 0.1623], ["Ga", 0.0, 0.8333, 0.1623], ["Ga", 1.0, 0.3333, 0.1623], ["N", 0.0, 0.5, 0.1756], ["N", 0.1667, 0.8333, 0.1756], ["N", 0.0, 0.0, 0.1756], ["N", 0.1667, 0.3333, 0.1756], ["N", 0.3333, 0.6667, 0.1756], ["N", 0.3333, 0.1667, 0.1756], ["N", 0.5, 0.5, 0.1756], ["N", 0.6667, 0.8333, 0.1756], ["N", 0.5, 0.0, 0.1756], ["N", 0.6667, 0.3333, 0.1756], ["N", 0.8333, 0.6667, 0.1756], ["N", 0.8333, 0.1667, 0.1756], ["Ga", 0.0, 0.5, 0.2164], ["Ga", 0.1667, 0.8333, 0.2164], ["Ga", 0.0, 0.0, 0.2164], ["Ga", 0.1667, 0.3333, 0.2164], ["Ga", 0.3333, 0.6667, 0.2164], ["Ga", 0.3333, 0.1667, 0.2164], ["Ga", 0.5, 0.5, 0.2164], ["Ga", 0.6667, 0.8333, 0.2164], ["Ga", 0.5, 0.0, 0.2164], ["Ga", 0.6667, 0.3333, 0.2164], ["Ga", 0.8333, 0.6667, 0.2164], ["Ga", 0.8333, 0.1667, 0.2164], ["N", 0.1667, 0.6667, 0.2297], ["N", 0.3333, 1.0, 0.2297], ["N", 0.1667, 0.1667, 0.2297], ["N", 0.3333, 0.5, 0.2297], ["N", 0.5, 0.8333, 0.2297], ["N", 0.5, 0.3333, 0.2297], ["N", 0.6667, 0.6667, 0.2297], ["N", 0.8333, 1.0, 0.2297], ["N", 0.6667, 0.1667, 0.2297], ["N", 0.8333, 0.5, 0.2297], ["N", 0.0, 0.8333, 0.2297], ["N", 1.0, 0.3333, 0.2297], ["H", 0.3333, 1.0, 0.251], ["H", 0.1667, 0.1667, 0.251], ["H", 0.3333, 0.5, 0.251], ["H", 0.5, 0.8333, 0.251], ["H", 0.6667, 0.6667, 0.251], ["H", 0.6667, 0.1667, 0.251], ["H", 0.8333, 0.5, 0.251], ["H", 0.0, 0.8333, 0.251], ["H", 1.0, 0.3333, 0.251], ["Al", 0.997, 0.0982, 0.7996], ["O", 0.872, 0.9264, 0.8134], ["O", 0.1697, 0.0787, 0.917], ["O", 0.8057, 0.9604, 0.7278], ["Ca", 0.9182, 0.3435, 0.767], ["Al", 0.3534, 0.8393, 0.6398], ["O", 0.8884, 0.1571, 0.9615], ["O", 0.3275, 0.1919, 0.8266], ["Al", 0.3034, 0.8983, 0.8776], ["O", 0.6377, 0.3321, 0.9622], ["Al", 0.1624, 0.9957, 0.7533], ["O", 0.7323, 0.4267, 0.9099], ["Al", 0.8453, 0.5122, 0.9386], ["O", 0.3691, 0.4604, 0.8275], ["O", 0.1381, 0.2196, 0.6729], ["O", 0.9521, 0.4419, 0.9569], ["O", 0.9769, 0.4687, 0.8136], ["O", 0.0118, 0.7379, 0.6907], ["O", 0.0107, 0.0182, 0.622], ["O", 0.3302, 0.4342, 0.9155], ["Al", 0.9819, 0.3495, 0.6354], ["Al", 0.1862, 0.4317, 0.8906], ["Al", 0.706, 0.4981, 0.8765], ["Al", 0.8675, 0.9922, 0.9488], ["Ca", 0.5465, 0.5464, 0.7918], ["O", 0.536, 0.761, 0.67], ["O", 0.5067, 0.5204, 0.6244], ["O", 0.5642, 0.3501, 0.7809], ["O", 0.4476, 0.4412, 0.9634], ["O", 0.0731, 0.4324, 0.8644], ["O", 0.9939, 0.6345, 0.9157], ["O", 0.4991, 0.9615, 0.9626], ["O", 0.2954, 0.8323, 0.9111], ["O", 0.5396, 0.4985, 0.8769], ["O", 0.6076, 0.3003, 0.6228], ["Al", 0.4239, 0.0447, 0.7307], ["O", 0.1332, 0.7888, 0.8654], ["O", 0.6382, 0.1125, 0.8997], ["Al", 0.3691, 0.7231, 0.8976], ["O", 0.2247, 0.587, 0.922], ["Al", 0.9158, 0.3918, 0.8467], ["O", 0.9956, 0.8208, 0.751], ["O", 0.3816, 0.7045, 0.6228], ["O", 0.8639, 0.5119, 0.8616], ["O", 0.4187, 0.4089, 0.7453], ["O", 0.6699, 0.1663, 0.6716], ["Al", 0.3305, 0.5007, 0.9477], ["O", 0.9669, 0.2541, 0.7197], ["O", 0.3468, 0.5897, 0.8739], ["Ca", 0.3152, 0.2539, 0.7042], ["O", 0.0883, 0.0122, 0.7867], ["Al", 0.6074, 0.9549, 0.8862], ["O", 0.5924, 0.3093, 0.8657], ["O", 0.5118, 0.2289, 0.7245], ["O", 0.0518, 0.2776, 0.9117], ["O", 0.5039, 0.0007, 0.6243], ["O", 0.6386, 0.9477, 0.8094], ["Al", 0.3951, 0.352, 0.8948], ["O", 0.8827, 0.9821, 0.9135], ["O", 0.4088, 0.6595, 0.7521], ["Ca", 0.7022, 0.9861, 0.6889], ["O", 0.8496, 0.9165, 0.6693], ["Al", 0.708, 0.8705, 0.8298], ["O", 0.5129, 0.1156, 0.8192], ["O", 0.0105, 0.0075, 0.8681], ["O", 0.1637, 0.838, 0.9581], ["Ca", 0.029, 0.6724, 0.6492], ["O", 0.7183, 0.9075, 0.8669], ["Al", 0.071, 0.1263, 0.8968], ["Al", 0.0097, 0.3191, 0.9448], ["Al", 0.0275, 0.63, 0.7975], ["O", 0.3467, 0.0626, 0.8698], ["Al", 0.2415, 0.65, 0.7603], ["O", 0.255, 0.447, 0.7081], ["O", 0.1682, 0.3846, 0.9646], ["O", 0.8147, 0.2071, 0.6217], ["Al", 0.9257, 0.8305, 0.7887], ["Ca", 0.3935, 0.7153, 0.7049], ["O", 0.3124, 0.2213, 0.6234], ["Al", 0.5055, 0.1722, 0.785], ["Al", 0.455, 0.1799, 0.8455], ["O", 0.1696, 0.4604, 0.7652], ["O", 0.0148, 0.397, 0.6693], ["O", 0.6619, 0.1607, 0.777], ["O", 0.9959, 0.7562, 0.8111], ["Ca", 0.1344, 0.9567, 0.836], ["O", 0.764, 0.6886, 0.7757], ["O", 0.2094, 0.8293, 0.6215], ["Ca", 0.6448, 0.945, 0.7603], ["Al", 0.9565, 0.1143, 0.7382], ["Al", 0.5269, 0.6916, 0.6382], ["O", 0.4092, 0.6701, 0.9641], ["O", 0.7008, 0.8686, 0.963], ["Al", 0.6458, 0.1657, 0.6371], ["Al", 0.2505, 0.2854, 0.8362], ["Al", 0.5605, 0.3798, 0.7453], ["O", 0.1095, 0.1006, 0.733], ["O", 0.2817, 0.8001, 0.6733], ["Al", 0.536, 0.8397, 0.9497], ["O", 0.0121, 0.9876, 0.9646], ["O", 0.9966, 0.498, 0.6197], ["Al", 0.1594, 0.7115, 0.9311], ["Al", 0.1704, 0.0065, 0.9478], ["O", 0.8292, 0.7059, 0.8815], ["O", 0.8378, 0.6308, 0.961], ["Al", 0.1789, 0.7998, 0.7034], ["O", 0.2482, 0.973, 0.7173], ["Ca", 0.1907, 0.5038, 0.8181], ["O", 0.4399, 0.8618, 0.8697], ["O", 0.3242, 0.1449, 0.9649], ["Al", 0.8534, 0.865, 0.6367], ["O", 0.4649, 0.2687, 0.9153], ["O", 0.0981, 0.2438, 0.8194], ["O", 0.2345, 0.2843, 0.8742], ["O", 0.6061, 0.6899, 0.831], ["O", 0.942, 0.5585, 0.7655], ["Al", 0.8516, 0.88, 0.8827], ["Al", 0.6731, 0.118, 0.8134], ["O", 0.1065, 0.3055, 0.6204], ["Al", 0.4827, 0.3523, 0.6381], ["O", 0.2091, 0.6951, 0.7927], ["Al", 0.3064, 0.4746, 0.7434], ["Al", 0.0893, 0.3337, 0.6929], ["O", 0.2091, 0.7059, 0.7288], ["Al", 0.9744, 0.6704, 0.8796], ["Ca", 0.9461, 0.8876, 0.7059], ["O", 0.7939, 0.2209, 0.8377], ["O", 0.7192, 0.5062, 0.73], ["Ca", 0.681, 0.3491, 0.6928], ["Al", 0.8515, 0.6338, 0.7516], ["Al", 0.4754, 0.5788, 0.8535], ["Al", 0.1402, 0.1821, 0.6381], ["O", 0.5393, 0.8172, 0.9138], ["O", 0.496, 0.348, 0.6728], ["O", 0.5138, 0.9562, 0.724], ["O", 0.3526, 0.055, 0.7649], ["O", 0.9154, 0.1342, 0.7728], ["O", 0.8688, 0.7201, 0.6242], ["Al", 0.473, 0.3, 0.9512], ["O", 0.685, 0.8209, 0.6206], ["Al", 0.6057, 0.2482, 0.8997]]}, "definitions": "The barrier for holes is the channel's valence edge less the insulator's, and that for electrons is the insulator's conduction edge less the channel's. By our own rule, the glass's valence edge passes over one filled level for every 20 anions, which in oxides usually puts it 0.2 to 0.7 eV under the highest, and with nitrogen can put it further. Its conduction edge passes over up to as many empty levels that are spread over fewer than ten atoms.", "run_times": ["r²SCAN and HSE06 on the channel's crystal (4 atoms): 11 s on 16 vCPUs (Intel Xeon).", "melt, quench and vibrations of the glass with PET-MAD, 6 runs (120 atoms): 2,624 to 3,227 s each on 4 vCPUs (AMD EPYC).", "r²SCAN relaxation of the glass in the DFT code, 6 runs (120 atoms): 98 to 275 s each on 16 vCPUs (AMD EPYC).", "levels of the glass in the DFT code, once with HSE06 and twice with dielectric-dependent PBE0, 6 runs (120 atoms): 168 to 495 s each on 16 vCPUs (AMD EPYC, Intel Xeon).", "melt and quench of the insulator on the channel with PET-MAD, 10 runs (309 atoms): 784 to 3,010 s each on 16 vCPUs (AMD EPYC, Intel Xeon).", "r²SCAN relaxation of the stack in the DFT code, 10 runs (399 atoms): 341 to 1,289 s each on 16 vCPUs (AMD EPYC, Intel Xeon)."]}